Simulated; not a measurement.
{"formula": "Ca6CuAg5", "space_group": "Cmmm", "property": "orbital make-up of the electronic states", "method": {"name": "r²SCAN, with Löwdin's projections of the states", "program": "our DFT code", "known_error": "In our tests on 61 crystals, our DFT code and VASP agreed within 0.05 eV on a centre and 1 point on a share nine times in ten, but another choice of orbitals often changes a share by 10 to 60% of itself, and typically moves a centre by 0.1 eV, or by 0.3 for an early metal's d and 0.7 for a metal's p."}, "notes": ["Our DFT code projects the states on free atoms' orbitals, made orthogonal by Löwdin's method, and our own script averages over energy, so counts and shares are approximate.", "A shell's centre is the mean energy of the middle 80% of its filled states, over all its element's atoms, and its marks are the means around their 10% and 90% points. Its count includes its share of the bonds, so a formally empty shell has one too.", "Energies are from the Fermi level, and states are counted down to −12 eV. A shell may have gaps between its marks, so its centre is a mean and needn't be a level. Weight in a distant band can pull a mark far out, and the centre too.", "Densities of states are of both spins, and are converged to about 5%, except beside narrow peaks and in dips. Those at the Fermi level are averaged over about 0.1 eV, so beside a steep edge they take in its tail.", "The empty d shell of Ca is projected on for the shares, and not for the counts.", "The d shell of Ca is wide enough to take in part of the neighbours' states, so its weight at the Fermi level can be too high."], "caution": "Some of these results are doubtful; see the notes after them.", "structure": {"cell": {"a": 5.176, "b": 15.522, "c": 7.334}, "sites": [["Ca", "4k", 0, 0, 0.2441], ["Ca", "8n", 0, 0.336, 0.2469], ["Cu", "2b", 0.5, 0, 0], ["Ag", "2c", 0.5, 0, 0.5], ["Ag", "4i", 0, 0.1688, 0], ["Ag", "4j", 0, 0.1681, 0.5]], "relaxed_in": "r²SCAN", "starting_structure": "a calculated one from the Alexandria database"}, "values": {"filled_shells": {"Cu 3d": {"electrons_per_atom": 9.9, "centre_eV": -2.73, "lower_mark_eV": -2.9, "upper_mark_eV": -2.5}, "Ag 4d": {"electrons_per_atom": 9.9, "centre_eV": -5.07, "lower_mark_eV": -5.3, "upper_mark_eV": -4.7}}, "states_at_the_fermi_level_per_eV_per_atom": 0.82, "mean_states_per_eV_per_atom_in_ranges_from_the_fermi_level": {"−1.5 to 0 eV": 0.35, "−0.3 to 0 eV": 0.64, "0 to 0.3 eV": 0.77, "0 to 1.5 eV": 0.61}, "shares_at_the_fermi_level_percent": {"Ca 3d": 54, "Ag 4d": 2, "Cu 3d": 1, "the rest": 43}, "states_at_the_fermi_level_per_eV_per_atom_of_its_element": {"Ca 3d": 0.89, "Cu 3d": 0.066, "Ag 4d": 0.033}}, "ground_state": {"method": "r²SCAN", "program": "our DFT code", "energy_above_hull_meV_per_atom": 50, "magnetic_order": "none"}, "notes_on_the_results": {"notes": ["Within 1.5 eV of the Fermi level the density of states, per eV and atom and averaged over about 0.1 eV, is highest (0.82) at the Fermi level. Within 1.5 eV of the Fermi level it is lowest (0.22) at −1.20 eV.", "The rest of the states lies in shells that aren't named, such as most elements' outer s, or in no orbital, as between the atoms. At the Fermi level it is so large that the named shells are a poor description. Most metals' empty p shells aren't projected on, so their neighbours' counts and shares take in part of that weight.", "The remaining notes are on the crystal's structure and ground state.", "The crystal's relaxation began in space group P2/m with 12 atoms in the primitive cell, and ended within 0.03 Å of the higher symmetry of space group Cmmm."]}, "run_times": {"this_property": ["Our DFT code, r²SCAN single point with density of states, 2 runs (12 atoms, 175 k-points, 1,134-point k-mesh for the density of states): 54 to 55 s each on 16 vCPUs (AMD EPYC).", "Of these, the runs added for the analysis of the shells (methods run: r²SCAN) used 14 vCPU-minutes.", "Of these, the runs added for the analysis of the Fermi level (methods run: r²SCAN) used 15 vCPU-minutes.", "A calculation may also rest on runs that weren't added for it."]}}